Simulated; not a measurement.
{"fragment": "HN(CH3)2", "formula": "C2H7N", "face": "ScSi(010)", "about": "Part of a network of reactions for the thermal atomic layer deposition of ScSi on itself. The slab was cut from the crystal at rev-vdW-DF2's lattice (a = 3.975, b = 9.870, c = 3.658 Å), and is 7.6 Å thick, with its lowest 50% of atoms held and Sc and Si outermost. In rev-vdW-DF2 it had the lowest surface energy of 26 endings of 9 low-index faces that aren't polar, each in its smallest cell, at chemical potentials midway between those of the film's equilibria with its two neighbouring solids. In rev-vdW-DF2's tests of this slab with Cl, CO and an adatom, a finer k-mesh than the energies' moved an energy of adsorption by up to 0.01 eV (0.6%), a wider cell (where the site was the same) by 0.007 eV (0.3%), and more held layers by 0.02 eV (1.1%), where the percentages are of those energies' mean size. Its low work function can bring the program's warning of density in the vacuum, but 7.5 Å more vacuum moved the energies of HN(CH₃)₂, CH₃ and Br by at most 0.001 eV (0.1% of their binding).", "method": "Plane-wave PAW DFT. rev-vdW-DF2 made the structures and vibrations, from starts that learned potentials proposed, and r²SCAN+rVV10, optB88-vdW and RPBE are single points on those structures. optB88-vdW is close kin to rev-vdW-DF2, so their agreement shows little, and RPBE has no dispersion, so it binds large fragments too weakly. A star marks what is adsorbed. Each fragment is alone in its cell on a clean face, where a film that grows is crowded and rough. Energies are electronic, with no zero-point energy unless they say so. The slab is Sc32Si32, with its lowest 32 atoms held, in a cell of 1.16 nm² by 25 Å, with a dipole correction. Its k-mesh is 2×2 shifted for structures and 3×3 for energies, which are extrapolated from a Gaussian smearing of 0.2 eV. Each energy had a search for lower electronic states. rev-vdW-DF2's also tested for a magnet, and the other methods have spin only where it found one. Free molecules and solids were relaxed in rev-vdW-DF2 too, in cells and meshes of their own, and each method has one cutoff for them and the slab. Atoms count as bonded within 1.22 times the sum of their covalent radii plus 0.1 Å, and hollows of different stacking aren't told apart. Wavenumbers are with the slab held still, so by the reduced mass the stretch of a bond to one of its atoms is too low, by up to about half where that atom is much the lighter.", "search": "The learned potential PET-MAD relaxed 112 starts, which were made by docking it at random sites. It then tried 64 changes to the lowest. Another learned potential relaxed 144 more starts. DFT relaxed 5 of the proposed structures.", "known_errors": ["Against 9 binding energies of H, O and small molecules on Ru, Rh and Ir, derived from measurements, the mean absolute error was 0.33 eV (29% of the mean size) in rev-vdW-DF2, 0.49 (43%) in r²SCAN+rVV10, 0.33 (29%) in optB88-vdW and 0.29 (25%) in RPBE. In rev-vdW-DF2, all of them were too strong. RPBE's error is mostly that of NH₃ and two alkanes, which it binds too weakly or not at all. In rev-vdW-DF2, 7 differences between them of over 0.2 eV (0.61 on average) were 25% off, and 100% had the right sign. So rev-vdW-DF2 missed our pass mark (0.2 eV and 25%, with differences under 50% off and 85% right in sign). Trends between faces are barely tested. No measured case had a halogen, a precursor or a large ligand, or was on Mo or a compound.", "A random 75 early fragments were searched again, about three times as hard and from another seed. In rev-vdW-DF2 that found a state over 0.1 eV lower (3% of a mean formation energy) in 6 of them, by at most 0.8 eV. The larger ones among them had had about 50 to 65 starts on PET-MAD, where later ones have 112."], "adsorption_energy_eV": {"reaction": "HN(CH3)2(g) → HN(CH3)2*", "rev-vdW-DF2": -1.18, "r²SCAN+rVV10": -1.23, "optB88-vdW": -1.24, "RPBE": -0.52, "range": "0.72 eV, 69% of their mean size (0.06 eV without RPBE)", "signs": "agree"}, "formation_energy_eV": {"reaction": "2 CH4(g) + NH3(g) → HN(CH3)2* + 2 H2(g)", "rev-vdW-DF2": 0.72, "r²SCAN+rVV10": 0.88, "optB88-vdW": 0.63, "RPBE": 1.67, "range": "1.04 eV, 107% of their mean size (0.25 eV without RPBE)", "signs": "agree"}, "desorption": {"about": "Whole, by detailed balance with an ideal gas, assuming that every collision sticks with no barrier, on 15 sites a nm². It may react sooner. The adsorbate's atoms vibrate harmonically on a rigid slab, with imaginary modes and those under 50 cm⁻¹ raised to that, which understates the entropy of what is loosely bound.", "°C": [200, 300, 400], "rev-vdW-DF2_zero_point_change_on_adsorbing_eV": 0.05, "free_energy_of_adsorption_at_10_Pa_eV": {"rev-vdW-DF2": [0.05, 0.29, 0.53], "r²SCAN+rVV10": [-0.01, 0.23, 0.47], "optB88-vdW": [-0.02, 0.22, 0.46], "RPBE": [0.71, 0.95, 1.19]}, "log10_rate_constant_per_s": {"rev-vdW-DF2": [4.6, 6.6, 8.0], "r²SCAN+rVV10": [4.0, 6.1, 7.5], "optB88-vdW": [3.9, 6.0, 7.5], "RPBE": [11.6, 12.4, 12.9], "range": [7.7, 6.4, 5.4], "range_without_RPBE": [0.7, 0.6, 0.5]}}, "in_rev-vdW-DF2": {"bonded": "N to 1 Sc", "bonds_to_the_slab_Å": {"N5–Sc(s)": [2.36]}, "own_bonds_Å": {"C1–N5": 1.47, "N5–C7": 1.47}, "bader_charge_e": -0.09, "bader_charges_e": {"C1": 0.31, "N5": -1.04, "C7": 0.31}, "work_function_eV": {"clean": 2.93, "with_it": 2.48}, "d_band_centre_of_the_bonded_atoms_when_clean_eV": 1.38, "largest_move_of_a_slab_atom_Å": 0.08, "wavenumbers_cm-1": "32 52 64 154 154 216 232 303 414 866 929 995 1051 1104 1172 1219 1379 1397 1405 1422 1441 1444 1449 2895 2897 2969 2971 3011 3013 3273", "structure_Å": "C1 0.00 0.00 3.13; H2 -0.95 -0.30 2.66; H3 -0.18 0.20 4.20; H4 0.72 -0.83 3.03; N5 0.52 1.19 2.43; H6 -0.23 1.90 2.39; C7 1.68 1.77 3.13; H8 1.93 2.74 2.67; H9 2.54 1.10 3.04; H10 1.46 1.94 4.20; Sc(s) 0.74 0.99 0.08"}, "run_times": ["a search for a fragment's poses with the learned potential PET-MAD (74 atoms): 375 s on 16 vCPUs (AMD EPYC).", "relaxations with a learned potential, and not DFT (74 atoms): 24 s on one shared H100.", "rev-vdW-DF2 relaxation of a slab, 6 runs (64 to 74 atoms): 66 to 244 s each on 16 vCPUs (AMD EPYC, Intel Xeon).", "rev-vdW-DF2 single point on a slab, with a search for lower electronic states, 3 runs (64 to 74 atoms): 26 to 318 s each on 16 vCPUs (AMD EPYC, Intel Xeon).", "r²SCAN+rVV10 single point on a slab, with a search for lower electronic states, 2 runs (64 to 74 atoms): 99 to 214 s each on 16 vCPUs (AMD EPYC, Intel Xeon).", "optB88-vdW single point on a slab, with a search for lower electronic states, 2 runs (64 to 74 atoms): 34 to 40 s each on 16 vCPUs (AMD EPYC).", "RPBE single point on a slab, with a search for lower electronic states, 2 runs (64 to 74 atoms): 48 to 103 s each on 16 vCPUs (Intel Xeon).", "rev-vdW-DF2 force constants of an adsorbate by finite differences in the DFT code, 2 runs (74 atoms): 381 to 641 s each on 16 vCPUs (AMD EPYC, Intel Xeon)."]}